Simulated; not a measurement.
{"formula": "MgCu4Ge", "space_group": "F-43m", "property": "Bader charges", "method": {"name": "r²SCAN, with Bader's analysis of the density", "program": "our DFT code", "known_error": "In our tests on over 100 crystals, our DFT code's and VASP's mean charges of an element differed by 0.01 e in the median, and by about 0.3 e at most, in perchlorates, where our DFT code's match a calculation with all the electrons."}, "notes": ["A Bader charge is not an oxidation state: in a salt it's usually smaller, and in an alloy it also counts how the atoms share the space.", "Our own script averages the atoms' charges, and gives any maximum of the density on a bond between two like atoms of a non-metal or metalloid to those atoms.", "Electrons between the atoms, as in an electride, count as an atom's unless the density has a maximum there."], "values": {"mean_charges_e": {"Mg": 1.62, "Cu": -0.3, "Ge": -0.43}, "mean_basin_volumes_Å3": {"Mg": 5.7, "Cu": 13.8, "Ge": 20.0}}, "structure": {"cell": {"a": 6.864}, "sites": [["Mg", "4a", 0, 0, 0], ["Cu", "16e", 0.6253, 0.6253, 0.6253], ["Ge", "4c", 0.25, 0.25, 0.25]], "relaxed_in": "r²SCAN", "starting_structure": "a calculated one from the Alexandria database"}, "ground_state": {"method": "r²SCAN", "program": "our DFT code", "energy_above_hull_meV_per_atom": 73, "magnetic_order": "none"}, "run_times": {"this_property": ["Our DFT code, r²SCAN single point with Bader charges (6 atoms, 10×10×10 k-mesh): 13 s on 4 vCPUs (AMD EPYC)."]}}